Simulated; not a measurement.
{"material": "amorphous Ti₀.₉Mg₀.₁O₁.₉ on 4H-SiC", "family": "amorphous insulators on GaN and silicon carbide", "design": {"channel": "4H-SiC", "host": "Ti", "guest": "Mg", "share": 0.1, "nitrogen": 0}, "what": "one cell of amorphous Ti₀.₉Mg₀.₁O₁.₉", "formula": "Mg4Ti33O70", "method": "Quenched from the melt with the learned potential PET-MAD, which also gave the vibrations, and relaxed with its cell in r²SCAN (our DFT code). The gap with vibrations is from one snapshot, so its difference from the gap at rest is noisy. A gap is at Γ. It passes over one filled level for every 20 anions, and up to as many empty ones that are spread over fewer than ten atoms. Our DFT code is version 0.2.0, and VASP is version 6.6.1, in our patched build r10. PET-MAD gives forces in two ways, as the gradient of its energy and by a quicker direct prediction, which needn't agree with it. This cell was quenched with the gradient, and the glasses in the method's own check against measurements with the direct forces. The optical permittivity is from r²SCAN in VASP.", "check_against_measurements": {"summary": "Barriers for holes were compared with 18 photoemission values from three groups, mostly of simple oxides on GaN. A change of insulator within one group's values was 0.63 eV off, against 1.03 eV for predicting no change, but among the metal oxides alone it was hardly better than predicting no change. Barriers for electrons failed the same check (1.6 eV off, no better than no change), and oxynitrides, the interface's own dipole and the other properties are unchecked.", "properties": {"barrier for holes": {"bar": "missed, with an error in a change of 0.63 eV, where 0.5 was allowed and predicting no change gives 1.03", "least_change_taken_as_resolved": "0.65 eV"}}, "failed": {"barrier for electrons": "an error in a change of 1.63 eV, against a bar of 0.50 and 1.60 for predicting no change"}}, "known_limit": "Against 12 measured cases on GaN and SiC, ten of this method's conduction edges were within about 0.8 eV, as often high as low. MgO's was about 3 eV too low, and that of an oxide of Al and Ti 1.5 eV too high. So a change in the barrier for electrons between insulators was no better than predicting none.", "caveats": ["By our own rule, a cell is partly crystallised if its cations' strongest Bragg peak is over half a perfect crystal's. Glassy ones have 0.15 to 0.4 of it, and some lie between.", "The hybrid's gaps of these glasses can miss those of real films by about 2 eV either way. Silica's is 9.9 eV against a measured 8.9 (Afanas'ev and Stesmans, 2000), and MgO's barriers on GaN are 2.3 eV for holes and 0.1 for electrons, against a measured 1.2 and 2.8 (Supardan and colleagues, 2019)."], "quench_ps": 14.4, "partly_crystallised": false, "density_g_cm3": 3.315, "optical_permittivity_zz": 4.525, "gap_ev": {"r2scan": 3.346, "hse06": 4.539, "dielectric_dependent_pbe0": 5.028, "dielectric_dependent_pbe0_with_vibrations": 4.766}, "cations": {"Mg": {"anions_around": 5.0, "median_bond_angstrom": 2.022}, "Ti": {"anions_around": 5.303, "median_bond_angstrom": 1.91}}, "largest_force_left_ev_angstrom": 0.037, "structure_from_learned_potential": {"lattice_angstrom": [[11.227, 0.0, 0.0], [0.0, 11.227, 0.0], [0.0, 0.0, 11.227]], "sites_fractional": [["O", 0.5925, 0.6488, 0.4734], ["O", 0.9864, 0.1548, 0.7092], ["O", 0.196, 0.3956, 0.125], ["O", 0.1585, 0.2399, 0.8985], ["O", 0.8614, 0.5521, 0.4574], ["O", 0.2307, 0.641, 0.6982], ["Ti", 0.9917, 0.466, 0.4149], ["Ti", 0.4377, 0.8497, 0.2671], ["Ti", 0.501, 0.6677, 0.0828], ["Ti", 0.4397, 0.943, 0.9676], ["Ti", 0.0487, 0.1808, 0.3427], ["Ti", 0.297, 0.3097, 0.2561], ["Ti", 0.4615, 0.5571, 0.3784], ["O", 0.9773, 0.8352, 0.9306], ["O", 0.8471, 0.5961, 0.0144], ["O", 0.3664, 0.6671, 0.4702], ["Ti", 0.9682, 0.511, 0.0922], ["O", 0.8788, 0.9546, 0.3277], ["O", 0.0694, 0.833, 0.4123], ["Ti", 0.3402, 0.0415, 0.6971], ["O", 0.1269, 0.5349, 0.4737], ["O", 0.0366, 0.0453, 0.9336], ["Ti", 0.8753, 0.98, 0.9409], ["Mg", 0.5967, 0.7326, 0.7957], ["O", 0.0286, 0.1891, 0.1679], ["O", 0.4505, 0.823, 0.8634], ["O", 0.6176, 0.6721, 0.9615], ["O", 0.4599, 0.6785, 0.6931], ["O", 0.6786, 0.9728, 0.2525], ["Ti", 0.9079, 0.1945, 0.5743], ["Ti", 0.6993, 0.5238, 0.9903], ["Ti", 0.2455, 0.556, 0.1424], ["O", 0.6926, 0.4728, 0.8406], ["Ti", 0.1213, 0.2676, 0.0598], ["O", 0.7815, 0.9025, 0.0635], ["O", 0.4023, 0.0874, 0.5528], ["O", 0.263, 0.1867, 0.1375], ["O", 0.4764, 0.6836, 0.2527], ["Ti", 0.1295, 0.896, 0.9531], ["O", 0.4156, 0.3089, 0.8357], ["O", 0.2109, 0.7618, 0.8889], ["O", 0.1014, 0.5883, 0.0363], ["Ti", 0.493, 0.7743, 0.5533], ["Ti", 0.7567, 0.0862, 0.363], ["O", 0.175, 0.6485, 0.2507], ["O", 0.8174, 0.1163, 0.0264], ["O", 0.9796, 0.3637, 0.0295], ["O", 0.6437, 0.2288, 0.8492], ["Mg", 0.861, 0.2534, 0.1355], ["O", 0.4152, 0.0222, 0.244], ["O", 0.2307, 0.4637, 0.8786], ["Mg", 0.8944, 0.6912, 0.8726], ["O", 0.6812, 0.1954, 0.2], ["O", 0.6066, 0.1435, 0.426], ["Ti", 0.1077, 0.7954, 0.2598], ["O", 0.008, 0.5842, 0.8054], ["O", 0.0276, 0.0838, 0.4811], ["O", 0.3555, 0.8725, 0.6359], ["O", 0.3927, 0.4518, 0.4789], ["O", 0.554, 0.0592, 0.014], ["O", 0.5772, 0.423, 0.3288], ["Ti", 0.8183, 0.8435, 0.2178], ["O", 0.7731, 0.7373, 0.7605], ["O", 0.7522, 0.3956, 0.102], ["O", 0.8064, 0.2956, 0.6437], ["O", 0.5057, 0.2917, 0.0687], ["O", 0.241, 0.1739, 0.7039], ["Ti", 0.6851, 0.0566, 0.1091], ["Ti", 0.3289, 0.7638, 0.7525], ["Ti", 0.6082, 0.3582, 0.1768], ["Ti", 0.7526, 0.6715, 0.4316], ["O", 0.2477, 0.4097, 0.6488], ["O", 0.4049, 0.2305, 0.3503], ["Ti", 0.2521, 0.0182, 0.1866], ["Ti", 0.4637, 0.0761, 0.4047], ["O", 0.352, 0.6281, 0.0423], ["Ti", 0.2664, 0.3352, 0.7889], ["O", 0.8699, 0.1925, 0.3223], ["Ti", 0.6782, 0.3424, 0.7322], ["O", 0.4873, 0.8944, 0.4207], ["O", 0.2804, 0.8513, 0.2606], ["O", 0.7352, 0.7176, 0.2775], ["Ti", 0.5079, 0.2094, 0.9221], ["O", 0.9826, 0.3113, 0.4749], ["O", 0.2915, 0.9767, 0.0112], ["Ti", 0.9585, 0.9295, 0.4827], ["O", 0.8075, 0.0638, 0.5223], ["O", 0.4333, 0.0658, 0.8288], ["O", 0.4905, 0.843, 0.0997], ["O", 0.5701, 0.3507, 0.6272], ["O", 0.9725, 0.4749, 0.2517], ["O", 0.3525, 0.4752, 0.2522], ["O", 0.5697, 0.5157, 0.1051], ["Ti", 0.2641, 0.5411, 0.5565], ["O", 0.1645, 0.3002, 0.3435], ["O", 0.7914, 0.973, 0.8087], ["O", 0.9462, 0.897, 0.6404], ["Ti", 0.7852, 0.8674, 0.6722], ["Ti", 0.1485, 0.6001, 0.8576], ["Mg", 0.5177, 0.3189, 0.4669], ["O", 0.1213, 0.9065, 0.1217], ["O", 0.9566, 0.7614, 0.2024], ["O", 0.1629, 0.0613, 0.3074], ["O", 0.1985, 0.9696, 0.7854], ["O", 0.8058, 0.8045, 0.5012], ["O", 0.6119, 0.8478, 0.6379], ["Ti", 0.1109, 0.1132, 0.7961]]}, "structure_after_r2scan": {"lattice_angstrom": [[11.504, 0.147, -0.096], [0.147, 11.194, -0.147], [-0.096, -0.147, 10.882]], "sites_fractional": [["O", 0.5928, 0.648, 0.4684], ["O", 0.9727, 0.1673, 0.7125], ["O", 0.1759, 0.3983, 0.1271], ["O", 0.1537, 0.2503, 0.8977], ["O", 0.859, 0.5519, 0.4638], ["O", 0.2446, 0.6362, 0.6945], ["Ti", 0.9914, 0.4706, 0.4218], ["Ti", 0.4299, 0.8432, 0.2713], ["Ti", 0.5014, 0.665, 0.0748], ["Ti", 0.4394, 0.9438, 0.9782], ["Ti", 0.0548, 0.1878, 0.3573], ["Ti", 0.2935, 0.3115, 0.2622], ["Ti", 0.4588, 0.5542, 0.3719], ["O", 0.986, 0.8427, 0.9253], ["O", 0.858, 0.5892, 0.0126], ["O", 0.3708, 0.6622, 0.4706], ["Ti", 0.9817, 0.5081, 0.0904], ["O", 0.8797, 0.9552, 0.327], ["O", 0.072, 0.8327, 0.4099], ["Ti", 0.3272, 0.0389, 0.6973], ["O", 0.1236, 0.5457, 0.4704], ["O", 0.0382, 0.0585, 0.9407], ["Ti", 0.8826, 0.9863, 0.941], ["Mg", 0.6077, 0.7377, 0.7997], ["O", 0.0182, 0.1986, 0.1888], ["O", 0.4558, 0.8197, 0.8733], ["O", 0.6276, 0.6749, 0.9671], ["O", 0.4728, 0.6748, 0.6963], ["O", 0.6808, 0.9717, 0.2517], ["Ti", 0.8982, 0.1982, 0.565], ["Ti", 0.7082, 0.5253, 0.994], ["Ti", 0.2492, 0.5516, 0.1227], ["O", 0.6985, 0.4711, 0.8401], ["Ti", 0.1129, 0.2634, 0.0645], ["O", 0.7898, 0.9039, 0.0589], ["O", 0.3965, 0.0845, 0.5559], ["O", 0.2513, 0.1871, 0.1413], ["O", 0.4723, 0.677, 0.2487], ["Ti", 0.1333, 0.9041, 0.9458], ["O", 0.4088, 0.3026, 0.8302], ["O", 0.2147, 0.7667, 0.8844], ["O", 0.1015, 0.5937, 0.0243], ["Ti", 0.5006, 0.7718, 0.5563], ["Ti", 0.7531, 0.0805, 0.3755], ["O", 0.1848, 0.6462, 0.2377], ["O", 0.8204, 0.1192, 0.0301], ["O", 0.9725, 0.3576, 0.0281], ["O", 0.6363, 0.2235, 0.8365], ["Mg", 0.8576, 0.2589, 0.1395], ["O", 0.4104, 0.0159, 0.244], ["O", 0.2354, 0.4676, 0.8817], ["Mg", 0.9049, 0.6931, 0.8746], ["O", 0.6885, 0.1975, 0.2052], ["O", 0.6023, 0.1394, 0.4356], ["Ti", 0.1089, 0.7924, 0.2535], ["O", 0.0169, 0.5932, 0.7883], ["O", 0.0255, 0.0803, 0.4902], ["O", 0.357, 0.8678, 0.6425], ["O", 0.3812, 0.4435, 0.4604], ["O", 0.5598, 0.0539, 0.0107], ["O", 0.5753, 0.421, 0.3299], ["Ti", 0.8215, 0.8401, 0.2154], ["O", 0.7791, 0.7437, 0.7664], ["O", 0.7485, 0.3941, 0.1027], ["O", 0.7892, 0.2982, 0.6241], ["O", 0.5066, 0.2837, 0.0657], ["O", 0.2281, 0.1741, 0.6984], ["Ti", 0.6907, 0.0572, 0.1091], ["Ti", 0.3413, 0.7553, 0.7557], ["Ti", 0.607, 0.3577, 0.1726], ["Ti", 0.7498, 0.6689, 0.4273], ["O", 0.2453, 0.4076, 0.6413], ["O", 0.4055, 0.2259, 0.348], ["Ti", 0.2478, 0.0155, 0.1943], ["Ti", 0.4625, 0.0743, 0.4074], ["O", 0.3568, 0.6265, 0.0275], ["Ti", 0.262, 0.3357, 0.7861], ["O", 0.8619, 0.1922, 0.3646], ["Ti", 0.6717, 0.343, 0.7279], ["O", 0.4879, 0.8912, 0.4242], ["O", 0.2761, 0.8509, 0.2684], ["O", 0.7404, 0.7115, 0.2671], ["Ti", 0.5058, 0.2031, 0.9134], ["O", 0.9919, 0.3171, 0.4855], ["O", 0.2905, 0.9754, 0.0153], ["Ti", 0.9614, 0.9288, 0.4851], ["O", 0.8065, 0.0494, 0.5356], ["O", 0.4215, 0.0615, 0.8317], ["O", 0.4911, 0.8399, 0.107], ["O", 0.5593, 0.3674, 0.6282], ["O", 0.9712, 0.4767, 0.2546], ["O", 0.3551, 0.4685, 0.2321], ["O", 0.5707, 0.5128, 0.0976], ["Ti", 0.264, 0.5368, 0.5471], ["O", 0.1691, 0.3069, 0.3555], ["O", 0.7966, 0.9829, 0.8063], ["O", 0.9482, 0.8853, 0.6436], ["Ti", 0.7899, 0.8701, 0.6716], ["Ti", 0.153, 0.6059, 0.8485], ["Mg", 0.5169, 0.317, 0.4639], ["O", 0.1212, 0.9118, 0.1251], ["O", 0.96, 0.76, 0.1956], ["O", 0.1708, 0.0707, 0.3229], ["O", 0.1873, 0.9762, 0.785], ["O", 0.8027, 0.8025, 0.4959], ["O", 0.6146, 0.8461, 0.6416], ["Ti", 0.1009, 0.1239, 0.7935]]}, "run_times": ["r²SCAN and HSE06 on the channel's crystal in our DFT code (8 atoms): 8 s on 16 vCPUs (Intel Xeon).", "melt and quench of the insulator on the channel with PET-MAD, 10 runs (279 atoms): 1,366 to 5,157 s each on 16 vCPUs (AMD EPYC).", "r²SCAN relaxation of the stack in our DFT code, 10 runs (375 atoms): 208 to 536 s each on 16 vCPUs (Intel Xeon).", "melt, quench and vibrations of the glass with PET-MAD, on its energy's gradient, 6 runs (107 atoms): 3,519 to 4,189 s each on 4 vCPUs (AMD EPYC).", "r²SCAN relaxation of the glass in our DFT code, 6 runs (107 atoms): 261 to 905 s each on 16 vCPUs (AMD EPYC, Intel Xeon).", "levels of the glass in our DFT code, once with HSE06 and twice with dielectric-dependent PBE0, 6 runs (107 atoms): 332 to 819 s each on 16 vCPUs (AMD EPYC, Intel Xeon)."]}